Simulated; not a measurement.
{"step": "H2* → 2 H*", "covered_by": "Cl*, 10 in the cell, or 8.5 a nm²", "face": "CoSi(100)", "about": "Part of a network of reactions for the thermal atomic layer deposition of CoSi on itself. The slab was cut from the crystal at rev-vdW-DF2's lattice (a = 4.419 Å), and is 7.5 Å thick, with its lowest 50% of atoms held and Co and Si outermost. In rev-vdW-DF2 it had the lowest surface energy, by only 1 to 3%, of 29 endings of 6 low-index faces that aren't polar, each in its smallest cell, at chemical potentials midway between those of the film's equilibria with its two neighbouring solids. In rev-vdW-DF2's tests of this slab with Cl, CO and an adatom, a finer k-mesh than the energies' moved an energy of adsorption by up to 0.008 eV (0.5%), a wider cell (where the site was the same) by 0.005 eV (0.3%), and more held layers by 0.01 eV (0.7%), where the percentages are of those energies' mean size. The clean slab has no moment in rev-vdW-DF2, but r²SCAN+rVV10 has a magnetic state that is 20 meV an atom lower, which isn't used.", "method": "Plane-wave PAW DFT in our DFT code. rev-vdW-DF2 made the structures and vibrations, from starts that learned potentials proposed, and r²SCAN+rVV10, optB88-vdW and RPBE are single points on those structures. optB88-vdW is close kin to rev-vdW-DF2, so their agreement shows little. RPBE has no dispersion, so it binds large fragments too weakly, to the slab and to each other. A star marks what is adsorbed. Energies are electronic, with no zero-point energy unless they say so. PET-MAD ran with D3 dispersion. The slab is Co48Si48, with its lowest 48 atoms held, in a cell of 1.17 nm² by 22.5 Å, with a dipole correction. Its k-mesh is 2×2 shifted for structures and 3×3 for energies, which are extrapolated from a Gaussian smearing of 0.2 eV. Each energy had a search for lower electronic states. rev-vdW-DF2's also tested for a magnet, and the other methods have spin only where it found one. In a bond or a structure the slab's atoms are marked (s) and the layer's (l), and z is from the slab's highest atom under the layer alone. Atoms count as bonded within 1.22 times the sum of their covalent radii plus 0.1 Å, and hollows of different stacking aren't told apart. Wavenumbers are with the slab held still, so by the reduced mass the stretch of a bond to one of its atoms is too low, by up to about half where that atom is much the lighter. The layer is held still too, so the stretch of a heavy atom's bond to one of its light atoms can be several times too low. The layer's copies are spectators, and whatever the equation names is added to them. Every structure has that same count, which stay whole on the slab but are arranged anew, and its energy is taken against the layer alone, as its own search arranged it, which needn't be the lowest way. What is added can squeeze the spectators into the rest of a small cell, which can cost more than on a wide face at this coverage. Only a metal atom that is added, bare or in a complex, may bond to spectators, and not if one of its ligands is their like. Any other bond to one counts as another species, and so as another step. Whether such a layer would form, or last at a process's temperature, isn't tested here. Each reactant and product is at its lowest found, in a cell of its own with the whole layer. But H2* was sought by landing the free molecule, so a lower form may lie behind a barrier. A path may pass through such a form, and the values still count from the given one.", "the_layer_alone_in_rev-vdW-DF2": {"copies_by_their_bonds": {"Cl to 1 Co and 1 Si": 8, "Cl to 1 Si": 2}, "it_rebuilds_the_face": "It moves atoms of the slab by up to about 1.1 Å."}, "search": "The learned potential PET-MAD began 18 scans and 40 guesses with the bonds half made, tried tops in 64 further arrangements of the spectators, and refined the lowest. DFT tried 3 of its lowest paths, and a lower one may exist. Moves between sites, of the spectators too, are taken to be faster than the step.", "known_errors": ["Against 15 barriers of small molecules on Ru, Rh, Ir and NiAl, derived from measurements (three are those of functionals that match molecular beams, one of them RPBE), the mean absolute error was 0.41 eV (46% of the mean size) in rev-vdW-DF2, 0.50 (55%) in r²SCAN+rVV10, 0.35 (39%) in optB88-vdW and 0.16 (18%) in RPBE. On average rev-vdW-DF2 put the 7 from the gas 0.56 eV (77%) too low, the 5 splittings on the surface 0.29 eV (31%) too low and the 3 recombinations 0.28 eV (22%) too high. In rev-vdW-DF2, 29 differences between them of over 0.2 eV (0.87 on average) were 58% off, and 86% had the right sign. So rev-vdW-DF2 missed our pass mark (0.2 eV and 25%, with differences under 50% off and 85% right in sign). RPBE met it. Trends between faces are barely tested. No measured case had a halogen, a precursor or a large ligand, or was on Mo or a silicide.", "That check is of clean faces. Among spectators only two values were checked, water's binding among O on Ru and CO's barrier to burning among O on Rh (with 0.44 of a layer, against the measured 0.5), and the mean absolute error was 0.18 eV (20% of the mean size) in rev-vdW-DF2, 0.33 (37%) in r²SCAN+rVV10, 0.18 (21%) in optB88-vdW and 0.27 (30%) in RPBE. These are too few for a pass.", "A lower arrangement may exist. A fragment that is no step's reactant has seldom had such a start.", "Of 161 random states and tops on covered faces, a search twice as long from another seed found one lower by over 0.1 eV for 29 (18%), by 1.12 eV at most, and only a higher one for 25. It found one for 1 of the 2 that had none.", "In 14 random cases with no spin in the narrower cells, VASP's r²SCAN+rVV10 gave the saddles' heights over their two ends within 0.008 eV of this program's on average (1.0% of their mean size), and 0.04 eV at worst."], "outcome": "The top is a saddle that was converged on DFT's forces, with a negative curvature along its mode. DFT relaxations from its two sides gave the structures before and after it. Those could stop at 0.05 eV/Å, so either may be a shelf and no true minimum.", "top_above_the_reactants_eV": {"covered": {"rev-vdW-DF2": 0.21, "r²SCAN+rVV10": 0.1, "optB88-vdW": 0.34, "RPBE": 0.19, "range": "0.24 eV, 114% of their mean size (0.24 eV without RPBE)"}, "clean": {"rev-vdW-DF2": 0.43, "r²SCAN+rVV10": 0.42, "optB88-vdW": 0.46, "RPBE": 0.47}}, "top_above_the_free_molecule_eV": {"covered": {"rev-vdW-DF2": 0.1, "r²SCAN+rVV10": -0.12, "optB88-vdW": 0.28, "RPBE": 0.42, "range": "0.54 eV, 235% of their mean size (0.40 eV without RPBE)", "signs": "differ"}, "clean": {"rev-vdW-DF2": -0.23, "r²SCAN+rVV10": -0.41, "optB88-vdW": -0.12, "RPBE": 0.03}}, "top_above_the_products_eV": {"covered": {"rev-vdW-DF2": 0.29, "r²SCAN+rVV10": 0.32, "optB88-vdW": 0.21, "RPBE": 0.33, "range": "0.12 eV, 42% of their mean size (0.11 eV without RPBE)"}, "clean": {"rev-vdW-DF2": 0.22, "r²SCAN+rVV10": 0.16, "optB88-vdW": 0.26, "RPBE": 0.26}}, "reaction_energy_eV": {"covered": {"rev-vdW-DF2": -0.08, "r²SCAN+rVV10": -0.22, "optB88-vdW": 0.13, "RPBE": -0.14, "range": "0.35 eV, 246% of their mean size (0.35 eV without RPBE)", "signs": "differ"}, "clean": {"rev-vdW-DF2": 0.21, "r²SCAN+rVV10": 0.26, "optB88-vdW": 0.2, "RPBE": 0.21}}, "rise_of_the_top_from_the_clean_face_eV": {"rev-vdW-DF2": 0.33, "r²SCAN+rVV10": 0.29, "optB88-vdW": 0.4, "RPBE": 0.39, "range": "0.11 eV, 31% of their mean size (0.11 eV without RPBE)", "signs": "agree"}, "rates": {"about": "By transition-state theory, at kT/h over the highest in free energy of the top and the two sides, with no tunnelling, diffusion or count of equivalent paths. Where two fragments meet, a constant is per site, and is to be multiplied by both coverages. The adsorbate's atoms vibrate harmonically on a rigid slab, with imaginary modes and those under 50 cm⁻¹ raised to that, which understates the entropy of what is loosely bound. They leave out the layer's own vibrations and the entropy of its arrangements.", "°C": [200, 300, 400], "forward": {"rev-vdW-DF2_zero_point_change_to_the_top_eV": -0.08, "rev-vdW-DF2_prefactor_over_the_top_at_300_°C_per_s": "6.4e+12", "log10_rate_constant_per_s": {"rev-vdW-DF2": [11.4, 11.7, 11.9], "r²SCAN+rVV10": [12.5, 12.6, 12.7], "optB88-vdW": [10.0, 10.5, 10.9], "RPBE": [11.6, 11.8, 12.0], "range": [2.5, 2.1, 1.8], "range_without_RPBE": [2.5, 2.1, 1.8]}}, "backward": {"rev-vdW-DF2_zero_point_change_to_the_top_eV": -0.03, "rev-vdW-DF2_prefactor_over_the_top_at_300_°C_per_s": "1.3e+13", "log10_rate_constant_per_s": {"rev-vdW-DF2": [10.3, 10.8, 11.2], "r²SCAN+rVV10": [9.9, 10.5, 11.0], "optB88-vdW": [11.1, 11.5, 11.8], "RPBE": [9.8, 10.4, 10.9], "range": [1.3, 1.1, 0.9], "range_without_RPBE": [1.2, 1.0, 0.8]}}, "from_the_gas": {"about": "Of an ideal gas that is trapped at every collision, and then either leaves or takes this step, on 15 sites a nm². It assumes a free way to where the path begins, which may be a ready hole in the layer, so the real chance may be orders of magnitude lower.", "collisions_per_site_and_s_at_10_Pa": [57000.0, 52000.0, 48000.0], "log10_chance_per_collision_if_the_way_in_is_free": {"rev-vdW-DF2": [-3.4, -3.2, -3.0], "r²SCAN+rVV10": [-1.1, -1.2, -1.3], "optB88-vdW": [-5.3, -4.7, -4.3], "RPBE": [-6.8, -5.9, -5.3], "range": [5.7, 4.7, 4.0], "range_without_RPBE": [4.2, 3.5, 3.0]}}}, "in_rev-vdW-DF2": {"apart": {"H2*": "H to 1 Co (×2)", "H*": "H to 2 Co"}, "along_the_path": {"before": {"eV_against_the_top_on_the_structures_mesh": -0.05, "parting_H1–H2_Å": 0.9, "bonded": "H to 1 Co (×2)"}, "top": {"eV_against_the_top_on_the_structures_mesh": 0.0, "parting_H1–H2_Å": 1.2, "bonded": "H to 1 Co (×2)"}, "after": {"eV_against_the_top_on_the_structures_mesh": -0.32, "parting_H1–H2_Å": 2.39, "bonded": "H to 2 Co; H to 1 Co"}}, "at_the_top": {"bonds_to_the_slab_Å": {"H1–Co(s)": [1.51], "H2–Co(s)": [1.5]}, "bader_charge_e": -0.1, "bader_charges_e": {"H1": -0.06, "H2": -0.04}, "work_function_eV": {"the_layer_alone": 5.66, "with_it": 5.88}, "wavenumbers_cm-1": "660i 416 581 752 1879 1953", "to_the_nearest_spectators_Å": ["H2–Cl(l) 2.64", "H1–Cl(l) 2.66", "H2–Cl(l) 2.67"], "structure_Å": "H1 0.00 0.00 0.22; H2 -1.19 0.10 0.34; Co(s) -0.79 -0.86 -0.74; Cl(l) -0.58 2.43 1.41; Cl(l) -0.59 -2.46 1.06; Cl(l) -3.56 -0.46 1.43"}}, "notes": ["In RPBE the reactant lies above the free molecule at this structure, so barriers and rates from that state mean little there."], "doubts": ["The barrier to getting through the layer from the gas has no estimate here, and may be what limits this step."], "notes_on_the_results": {"doubts": ["H2*, with the layer, moves an atom of the slab by about 1.15 Å, so it doesn't simply lie on the face as that was cut.", "H*, with the layer, moves an atom of the slab by about 1.17 Å, so it doesn't simply lie on the face as that was cut.", "The top, with the layer, moves an atom of the slab by about 1.14 Å, so it doesn't simply lie on the face as that was cut."]}, "run_times": ["a search for a fragment's layers with the learned potential PET-MAD (114 atoms): 3,923 s on 16 vCPUs (AMD EPYC).", "anneals by molecular dynamics, and relaxations with a learned potential, and not DFT (106 atoms): 85 s on one shared H100.", "relaxations with a learned potential, and not DFT (106 atoms): 1 s on one shared H100.", "rev-vdW-DF2 relaxation of a slab in our DFT code, 5 runs (106 atoms): 100 to 143 s each on 16 vCPUs (AMD EPYC, Intel Xeon).", "rev-vdW-DF2 single point on a slab in our DFT code, with a search for lower electronic states, 4 runs (106 to 108 atoms): 41 to 604 s each on 16 vCPUs (AMD EPYC).", "a search for a fragment's poses with the learned potential PET-MAD (98 atoms): 341 s on 16 vCPUs (AMD EPYC).", "a search for a step's saddles with the learned potential PET-MAD, 2 runs (98 to 108 atoms): 1,080 to 1,106 s each on 16 vCPUs (AMD EPYC).", "a search for a fragment's poses among spectators with the learned potential PET-MAD (108 atoms): 1,314 s on 16 vCPUs (AMD EPYC).", "rev-vdW-DF2 search for a saddle and its ends in our DFT code, with the learned potential PET-MAD choosing the steps (108 atoms): 1,751 s on 16 vCPUs (Intel Xeon).", "r²SCAN+rVV10 single point on a slab in our DFT code, with a search for lower electronic states, 2 runs (106 to 108 atoms): 193 to 230 s each on 16 vCPUs (AMD EPYC).", "optB88-vdW single point on a slab in our DFT code, with a search for lower electronic states, 2 runs (106 to 108 atoms): 70 to 84 s each on 16 vCPUs (AMD EPYC).", "RPBE single point on a slab in our DFT code, with a search for lower electronic states, 2 runs (106 to 108 atoms): 55 to 56 s each on 16 vCPUs (AMD EPYC, Intel Xeon).", "rev-vdW-DF2 force constants of an adsorbate by finite differences in our DFT code (108 atoms): 187 s on 16 vCPUs (AMD EPYC)."]}